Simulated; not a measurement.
{"formula": "AgHfCl6", "space_group": "C2/m", "property": "effective masses", "method": {"name": "r²SCAN+rVV10 without spin–orbit coupling or phonons, as the bare bands' conductivity masses, averaged over each edge's carriers at 300 K", "program": "The DFT code and BoltzTraP2 26.3.1"}, "notes": ["A carrier's mass is the harmonic mean over directions.", "The distance to the next band is the least at one k-point, among the states within 0.1 eV of the edge.", "The masses are averaged over magnetic domains.", "The moments are held in their order, which a real crystal may have lost at 300 K. Another order, even of nearly the same energy, can halve or double a heavy mass.", "The remaining notes are on the crystal's structure and ground state.", "Without a U, the gap in r²SCAN+rVV10 of a compound with moments on an open d shell can be several times too narrow.", "r²SCAN+rVV10 can choose the wrong magnetic order, or give one to a crystal that really has none."], "caution": "Some of these results are doubtful; see the notes after them.", "structure": {"cell": {"a": 9.974, "b": 7.142, "c": 6.595, "beta": 111.34}, "sites": [["Ag", "2a", 0, 0, 0], ["Hf", "2c", 0, 0, 0.5], ["Cl", "4i", 0.2335, 0, 0.4748], ["Cl", "8j", 0.0766, 0.2402, 0.7937]], "relaxed_in": "r²SCAN+rVV10", "starting_structure": "a calculated one from the Alexandria database"}, "values": {"electron_mass_mₑ": 11, "electron_masses_by_direction_mₑ": {"at 10° from [10−1]": 5.4, "along b": 17, "at 15° from [101]": 49}, "electron_density_of_states_mass_mₑ": 10, "effective_density_of_conduction_states_at_300_K_per_cm3": 8.2e+20, "distance_to_the_next_conduction_band_of_its_spin_eV": 3.04, "hole_mass_mₑ": 5.2, "hole_masses_by_direction_mₑ": {"at 10° from [10−1]": 3.7, "along b": 4.7, "at 14° from [101]": 11}, "hole_density_of_states_mass_mₑ": 7.1, "effective_density_of_valence_states_at_300_K_per_cm3": 4.7e+20, "distance_to_the_next_valence_band_of_its_spin_eV": 0.08}, "ground_state": {"method": "r²SCAN+rVV10", "program": "dft", "energy_above_hull_meV_per_atom": 59, "magnetic_order": "antiferromagnetic"}, "notes_on_the_results": {"notes": ["The gap of these bands, 0.56 eV, is well under HSE06's, 1.43, so their edges may be other states than the real ones, or have other shapes.", "The magnetic cell is twice as large as the crystal's primitive cell. That folds the bands, so the next band can be the same one, brought from another wavevector.", "The remaining notes are on the crystal's structure and ground state.", "The crystal's relaxation moved far from the starting structure."], "on_the_method": {"known_error": "We have no test on magnets or on bands as narrow as its electrons' and holes', whose masses depend strongly on the functional, and whose real carriers often hop as small polarons."}}, "run_times": {"this_property": ["r²SCAN+rVV10 single point with band energies, 6 runs (16 atoms, 90 k-points, spin-polarised): from 36 s (bands at 1 k-point) to 2.2 min (bands at 320 k-points) on 16 vCPUs (Intel Xeon), summing to 7.4 min.", "BoltzTraP2, band interpolation and Boltzmann transport (16 atoms, 10 bands, 456 irreducible k-points): 6 s on 4 vCPUs (AMD EPYC).", "Together these used 2.0 vCPU-hours."]}}